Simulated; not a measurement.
{"property": "core-level binding energies and their shifts (XPS)", "surface": "bare Ru(0001)", "species": "What this step leaves on the surface.", "step": "Ligand's decomposition on a metal, on bare Ru(0001): first OMe is adsorbed alone; and in this step it breaks at its C–H bond", "equation": "OMe* → H₂C=O* + H*", "notation": "A star marks what is bound to the surface.", "molecules": ["MeOH, methanol"], "structure_from": "r²SCAN+rVV10 in our DFT code relaxed it, after a search with a learned potential. In that functional the step's energy is -0.04 eV, where a negative one is downhill. That doesn't show that the step occurs, and the product may have lower forms.", "series": ["Core levels after a step on several surfaces: first OMe is adsorbed alone; and in this step it breaks at its C–H bond, changing the surface", "Core levels after a step on bare Ru(0001): first L is adsorbed alone; and in this step it breaks at its C–H bond, changing the ligand L"], "slab": "The slab was cut from the bulk crystal, with 4 atomic layers. The lowest 2 are held at the bulk's places. Here its cell has 64 Ru, C, O and 3 H in all, on 1.01 nm², which makes 0.99 of the added species per nm².", "definition": "A binding energy is the energy that takes one electron out of that atom's core shell, with the other electrons relaxed and the nuclei held, as in the main line of an X-ray photoelectron spectrum (XPS). It counts from the Fermi level. For a shift from a gas, the clean face's work function is added. A shift is this line less the other, so that a positive one is a higher binding energy. Its initial-state part is the change in the depth of the shell's Kohn–Sham level without a hole, and its final-state part is the rest, which is negative where the hole is better screened. Satellites, multiplets and vibrations are left out.", "method": "Plane-wave PAW DFT in VASP 6.6.1, in r²SCAN, RPBE and PBEsol, all on that one structure, with a cutoff of 450 eV, real-space projectors, Gaussian smearing of 0.15 eV, a shifted 3×3 mesh, and the Coulomb kernel cut off across the vacuum. The PAW files are Ru, C, O and H. Each energy is the difference of two self-consistent total energies, with and without the hole (ΔSCF). The hole is spherical and has no spin, and the rest of the core is frozen. The runs have no spin. The electron goes to the Fermi level. Our own classical correction, for a charge and its mirror image with the calculated dipole, takes out the repulsion of the hole's periodic images. Charges are Bader's, from critic2, and count the hole's own. They're only a rough guide to a shift, since a hole makes its atom's basin swell, and the border between two atoms of one element moves easily. So a species' gain of Bader electrons overstates what the hole draws from the slab, most of all where its atom is bonded to the surface. A bond here is a distance within about 0.4 Å of the sum of two covalent radii.", "scale": "The calculation gives only differences, so each functional is made to match one measured line of each element, which no shift depends on: O 1s at 539.9 eV in H2O gas (as given by Ozaki et al., 2016); C 1s at 290.84 eV in CH4 gas (as given by Wang and Chong, 2025); Ru 3d5/2 at 280 eV from the Fermi level in ruthenium (as given by the X-Ray Data Booklet).", "known_errors": "Our lab check was on faces of metals, clean and with atoms or small molecules. r²SCAN missed 19 measured shifts of the substrate's own top atoms by 0.07 eV on average, or 20% of their mean size (RPBE by 0.06 eV and PBEsol by 0.06 eV), and by 0.1 at most, and had the right sign in 15 of the 15 of 0.2 eV or more. It missed 34 binding energies by 0.20 eV on average, or 0.05% (RPBE by 0.26 eV and PBEsol by 0.27 eV), and by 0.7 at most. In a change of those from one species or surface to another it missed by 0.29 eV, or 23% of the changes' mean size. That met our own marks. On the molecules by which we chose the PAW files, r²SCAN's shifts differed on average from those of all-electron PySCF, whose whole core relaxes, by 0.03 eV for O (2%; 8 molecules; 0.05 eV in the final-state part alone), 0.05 eV for C (1%; 10 molecules; 0.03 eV in the final-state part alone) and 0.34 eV for Ru (5%; 3 molecules; 0.07 eV in the final-state part alone). In tests on Al, Cu or Ru, a line moved by 0.02 eV on average and 0.07 at most with the holes twice as far apart, at the same coverage (6 holes, in PBEsol); by 0.01 eV on average and 0.02 at most with a finer k-mesh (6 holes, in PBEsol); by 0.04 eV on average and 0.14 at most with a cutoff of 600 eV and exact projectors (6 holes, in r²SCAN). At the top of a tall species the holes' distance moved one by 0.11 eV. No thicker slab of a metal was tested. No shift of a surface species from a free molecule was checked against measurements, and such a one also has the error of the face's vacuum level. The lines are for this coverage, and include the field of the species in the other cells. In three PBEsol tests outside metals, a quarter of the coverage moved a line by 0.14 to 0.37 eV, or 14 to 27% of the species' change to the vacuum level. A line also depends on its structure: bonds 0.02 Å shorter moved one molecule's Hf 4f by 0.22 eV.", "substrate": {"about": "Its own lines are of a hole in a supercell of 96 atoms of the bulk crystal, at the slab's calculated lattice. The scales' crystals have lattices of their own, so even a pure metal's line can differ a little from the one that sets its scale.", "binding_energy_eV": {"Ru 3d5/2": {"r²SCAN": 279.99, "RPBE": 280.0, "PBEsol": 279.99}}, "clean_face's_work_function_eV": {"r²SCAN": 5.05, "RPBE": 4.87, "PBEsol": 5.17}, "work_function_with_the_species_in_r²SCAN_eV": 4.88}, "lines": [{"line": "O 1s", "atom": "O1", "which_is": "O in CH2O, bonded to C, and to 2 Ru of the surface", "atoms_like_it_with_itself": 1, "bond_lengths_ang": {"C": [1.4], "surface Ru": [2.12, 2.12]}, "height_over_the_clean_face's_outermost_heavy_atom_ang": 1.7, "binding_energy_eV": {"r²SCAN": 530.59, "RPBE": 530.7, "PBEsol": 530.88}, "shifts": [{"from": "free MeOH's O bonded to H and C", "eV": {"r²SCAN": -3.46, "RPBE": -3.52, "PBEsol": -3.12}, "initial-state_part_in_r²SCAN_eV": 1.71, "final-state_part_in_r²SCAN_eV": -5.17}], "in_r²SCAN": {"bader_charge_without_and_with_the_hole_e": [-1.01, -0.7], "species'_gain_of_bader_electrons_with_the_hole": 0.74, "correction_for_the_hole's_images_already_included_eV": 0.0}}, {"line": "C 1s", "atom": "C2", "which_is": "C in CH2O, bonded to 2 H and O, and to Ru of the surface", "atoms_like_it_with_itself": 1, "bond_lengths_ang": {"H": [1.1, 1.1], "O": [1.4], "surface Ru": [2.12]}, "height_over_the_clean_face's_outermost_heavy_atom_ang": 2.0, "binding_energy_eV": {"r²SCAN": 284.26, "RPBE": 284.33, "PBEsol": 284.4}, "shifts": [{"from": "free MeOH's C bonded to 3 H and O", "eV": {"r²SCAN": -3.19, "RPBE": -3.23, "PBEsol": -2.91}, "initial-state_part_in_r²SCAN_eV": 0.99, "final-state_part_in_r²SCAN_eV": -4.18}], "in_r²SCAN": {"bader_charge_without_and_with_the_hole_e": [0.35, -0.56], "species'_gain_of_bader_electrons_with_the_hole": 0.79, "correction_for_the_hole's_images_already_included_eV": -0.01}}, {"line": "Ru 3d5/2", "atom": "Ru3", "which_is": "surface Ru bonded to H and 9 Ru, and to C of the species", "atoms_like_it_with_itself": 1, "bond_lengths_ang": {"H": [1.82], "Ru": "2.65 to 2.74", "species C": [2.12]}, "height_over_the_clean_face's_outermost_heavy_atom_ang": 0.1, "binding_energy_eV": {"r²SCAN": 279.67, "RPBE": 279.69, "PBEsol": 279.68}, "shifts": [{"from": "the substrate's own line", "eV": {"r²SCAN": -0.33, "RPBE": -0.31, "PBEsol": -0.31}, "initial-state_part_in_r²SCAN_eV": -0.35, "final-state_part_in_r²SCAN_eV": 0.02}], "in_r²SCAN": {"bader_charge_without_and_with_the_hole_e": [0.14, -0.18], "correction_for_the_hole's_images_already_included_eV": 0.0}}, {"line": "Ru 3d5/2", "atom": "Ru4", "which_is": "surface Ru bonded to H and 9 Ru", "atoms_like_it_with_itself": 2, "bond_lengths_ang": {"H": [1.92], "Ru": "2.57 to 2.74"}, "height_over_the_clean_face's_outermost_heavy_atom_ang": 0.0, "binding_energy_eV": {"r²SCAN": 279.68, "RPBE": 279.69, "PBEsol": 279.7}, "shifts": [{"from": "the substrate's own line", "eV": {"r²SCAN": -0.31, "RPBE": -0.31, "PBEsol": -0.3}, "initial-state_part_in_r²SCAN_eV": -0.24, "final-state_part_in_r²SCAN_eV": -0.07}], "in_r²SCAN": {"bader_charge_without_and_with_the_hole_e": [0.02, -0.27], "correction_for_the_hole's_images_already_included_eV": 0.0}}, {"line": "Ru 3d5/2", "atom": "Ru5", "which_is": "surface Ru bonded to 9 Ru, and to O of the species", "atoms_like_it_with_itself": 2, "bond_lengths_ang": {"Ru": "2.58 to 2.76", "species O": [2.12]}, "height_over_the_clean_face's_outermost_heavy_atom_ang": 0.0, "binding_energy_eV": {"r²SCAN": 279.8, "RPBE": 279.81, "PBEsol": 279.83}, "shifts": [{"from": "the substrate's own line", "eV": {"r²SCAN": -0.19, "RPBE": -0.19, "PBEsol": -0.16}, "initial-state_part_in_r²SCAN_eV": -0.12, "final-state_part_in_r²SCAN_eV": -0.07}], "in_r²SCAN": {"bader_charge_without_and_with_the_hole_e": [0.16, -0.13], "correction_for_the_hole's_images_already_included_eV": 0.0}}], "agreement_of_the_functionals": {"shifts_whose_sign_they_agree_on": 5, "shifts_whose_sign_they_disagree_on": 0, "their_mean_span": "0.16 eV, or 11% of the shifts' mean size"}, "clean_face's_top_atoms'_binding_energies_in_r²SCAN_eV": ["Ru bonded to 9 Ru, 0.0 Å deep: 279.65", "Ru bonded to 12 Ru, 2.0 Å deep: 280.16"], "structure": {"about": "In Å, with z along the outward normal. The atoms with lines are numbered, and the rest of the species and the slab's nearest atoms follow.", "cell_ang": [[10.788, 0.0, 0.0], [-5.394, 9.343, 0.0], [0.0, 0.0, 19.0]], "atoms": ["O1 0.00 0.00 0.00", "C2 1.18 -0.68 0.31", "Ru3 1.99 -1.15 -1.60", "Ru4 4.70 -1.13 -1.69", "Ru5 0.59 1.19 -1.66", "H 1.88 -0.03 0.86", "H 0.97 -1.60 0.86", "H 3.31 -1.92 -0.61", "Ru -0.74 -1.11 -1.66", "Ru 6.02 -0.36 -3.75", "Ru -0.72 1.98 -3.74", "Ru 4.67 -2.69 -3.75", "Ru 3.32 -0.36 -3.75", "Ru 0.63 -0.36 -3.77", "Ru 1.97 1.98 -3.75", "Ru 1.98 -2.69 -3.75", "Ru 7.35 -1.15 -1.70", "Ru 6.00 1.20 -1.70", "Ru -2.11 1.22 -1.71", "Ru 6.02 -3.48 -1.70", "Ru 3.33 -3.50 -1.69", "Ru -0.73 3.56 -1.70", "Ru 1.97 3.53 -1.70", "Ru 3.35 1.23 -1.71", "Ru 0.61 -3.51 -1.71"]}, "run_times": ["the ground state of a slab in VASP, in PBEsol and then RPBE and then r²SCAN (69 atoms): 1,883 s on 16 vCPUs (AMD EPYC).", "a core hole of a slab in VASP, in PBEsol and then RPBE and then r²SCAN, 5 runs (69 atoms): 1,368 to 1,880 s each on 16 vCPUs (AMD EPYC)."]}